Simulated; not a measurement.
{"formula": "CsMnBr3", "space_group": "P6_3/mmc", "property": "phonon spectrum", "method": {"name": "harmonic phonons by finite displacements in r²SCAN+U+rVV10", "program": "The DFT code for the forces and phonopy 4.13 for the interpolation, with our own scripts for the force constants and sums", "known_error": "In our tests of r²SCAN on magnetic insulators, mostly with a U, the highest optical frequency at Γ, without any longitudinal shift, was typically 1% from the measured one and at worst 35% (17 crystals), and the entropy, which lacks the spins' part, up to 22% too low (4)."}, "notes": ["The force constants are from frozen waves at 6 distinct wavevectors, on a superlattice that is at least 12 Å across.", "Its magnetic state has less symmetry than its space group, as has any distortion that comes with it, which can split modes, and where it makes two kinds of one named point, the softer is listed.", "The LO–TO splitting is from Born charges and ε∞ found by perturbation theory with PBEsol+U, on the crystal as relaxed in PBEsol+U, with a U of 3.9 eV on Mn, so the longitudinal modes and the highest frequency are less sure than the rest.", "The sums over the modes are given whether or not the crystal survives to each temperature, and leave out anharmonicity, thermal expansion and the spins' part.", "An instability between the calculated wavevectors could be missed, as could a weak one to a uniform strain.", "The Debye temperature is that of a Debye spectrum with the same mean frequency, and can lie far from the usual one, which rests on the sound waves.", "The dispersion's lines are in the reciprocal axes of the conventional cell, and run from Γ up to the wave that doubles the primitive cell. A point with * is interpolated, which is least sure for the lowest branches, and can make a real mode imaginary. At ζ = 0 the longitudinal modes have their shift for that direction. The moments make some equivalent directions unlike. Each line is only one of those, and its indices don't say which.", "The remaining notes are on the crystal's structure and ground state.", "In our tests on five chlorides and bromides, the gap in r²SCAN with a U was up to 1.5 eV too narrow.", "r²SCAN+U+rVV10 can choose the wrong magnetic order, or give one to a crystal that really has none."], "values": {"has_imaginary_modes": false, "highest_frequency_cm-1": 224, "optical_frequencies_at_gamma_cm-1": [40, 42, 43, 46, 46, 59, 59, 70, 76, 76, 78, 78, 85, 85, 100, 100, 115, 115, 125, 135, 136, 136, 138, 162, 190, 190, 224], "frequencies_at_zone_boundary_cm-1": {"M": [17, 31, 36, 39, 39, 51, 56, 57, 57, 63, 76, 78, 78, 78, 79, 85, 90, 94, 101, 112, 119, 128, 134, 136, 137, 138, 157, 190, 210, 219], "A": [32, 32, 32, 32, 42, 42, 57, 57, 57, 57, 58, 58, 85, 85, 89, 89, 89, 89, 104, 104, 104, 104, 153, 153, 164, 164, 165, 165, 208, 208], "L": [37, 37, 40, 40, 52, 52, 53, 53, 59, 59, 70, 70, 83, 83, 86, 86, 93, 93, 103, 103, 108, 108, 148, 148, 164, 164, 174, 174, 193, 193]}, "dispersion_cm-1": {"(ζ, 0, 0)": {"ζ = 0": [0, 0, 0, 40, 42, 43, 46, 46, 59, 70, 71, 76, 76, 78, 78, 85, 85, 100, 103, 115, 115, 125, 135, 136, 136, 138, 162, 190, 213, 224], "ζ = 1/4*": [11, 20, 35, 39, 40, 43, 49, 49, 60, 70, 73, 76, 77, 78, 79, 85, 87, 98, 102, 113, 118, 125, 134, 136, 136, 138, 160, 190, 213, 220], "ζ = 1/2": [17, 31, 36, 39, 39, 51, 56, 57, 57, 63, 76, 78, 78, 78, 79, 85, 90, 94, 101, 112, 119, 128, 134, 136, 137, 138, 157, 190, 210, 219]}, "(ζ, ζ, 0)": {"ζ = 0": [0, 0, 0, 40, 42, 43, 46, 46, 59, 70, 71, 76, 76, 78, 78, 85, 85, 100, 103, 115, 115, 125, 135, 136, 136, 138, 162, 190, 213, 224], "ζ = 1/3*": [19, 37, 37, 40, 43, 44, 59, 59, 60, 61, 77, 77, 78, 79, 79, 87, 87, 98, 98, 118, 120, 120, 134, 136, 136, 138, 157, 203, 203, 214], "ζ = 1/2": [17, 31, 36, 39, 39, 51, 56, 57, 57, 63, 76, 78, 78, 78, 79, 85, 90, 94, 101, 112, 119, 128, 134, 136, 137, 138, 157, 190, 210, 219]}, "(0, 0, ζ)": {"ζ = 0": [0, 0, 0, 40, 42, 46, 46, 51, 59, 59, 70, 76, 76, 78, 78, 85, 85, 100, 100, 115, 115, 125, 135, 136, 136, 162, 189, 190, 193, 224], "ζ = 1/4*": [15, 15, 36, 40, 44, 44, 48, 57, 57, 57, 64, 64, 67, 79, 79, 97, 97, 102, 102, 105, 105, 111, 143, 146, 146, 160, 182, 182, 197, 220], "ζ = 1/2": [32, 32, 32, 32, 42, 42, 57, 57, 57, 57, 58, 58, 85, 85, 89, 89, 89, 89, 104, 104, 104, 104, 153, 153, 164, 164, 165, 165, 208, 208]}}, "density_of_states": {"bin_width_cm-1": 20, "percent_of_modes": [1, 10, 19, 16, 13, 13, 4, 10, 5, 4, 4, 0]}, "mean_frequency_cm-1": 97, "mean_frequency_by_element_cm-1": {"Cs": 48, "Mn": 144, "Br": 97}, "debye_temperature_of_the_mean_frequency_K": 185, "widest_gap_cm-1": 0, "zero_point_energy_meV_per_atom": 18.0, "vibrational_free_energy_meV_per_atom": {"50 K": 16, "100 K": 7, "200 K": -25, "298 K": -69, "600 K": -249, "1000 K": -548}, "vibrational_entropy_J_per_K_mol_atoms": {"50 K": 10.3, "100 K": 22.7, "200 K": 38.3, "298 K": 48.0, "600 K": 65.2, "1000 K": 77.9}, "isochoric_heat_capacity_J_per_K_mol_atoms": {"50 K": 14.3, "100 K": 20.8, "200 K": 23.7, "298 K": 24.4, "600 K": 24.8, "1000 K": 24.9}, "isochoric_specific_heat_at_298_K_J_per_g_K": 0.285, "mean_on_site_force_constant_N_per_m": {"Cs": 20, "Mn": 77, "Br": 52}, "rms_displacement_along_one_axis_at_298_K_Å": {"Cs": 0.177, "Mn": 0.141, "Br": 0.149}, "rms_displacement_along_one_axis_at_0_K_Å": {"Cs": 0.054, "Mn": 0.053, "Br": 0.052}, "rms_displacement_by_axis_at_298_K_Å": {"Cs": {"c": 0.203, "perpendicular to c": 0.163}, "Mn": {"c": 0.135, "perpendicular to c": 0.144}, "Br": {"c": 0.155, "perpendicular to c": 0.146}}}, "structure": {"cell": {"a": 7.565, "c": 6.441}, "sites": [["Cs", "2c", "1/3", "2/3", 0.25], ["Mn", "2a", 0, 0, 0], ["Br", "6h", 0.8359, 0.6718, 0.25]], "relaxed_in": "r²SCAN+U+rVV10 (U = 1.7 eV on Mn)", "starting_structure": "a measured one from the Crystallography Open Database"}, "ground_state": {"method": "r²SCAN+U+rVV10", "program": "dft", "energy_above_hull_meV_per_atom": 0, "magnetic_order": "antiferromagnetic"}, "notes_on_the_results": {"notes": ["The optical frequencies at Γ are without the shift of the longitudinal modes, which takes none above the highest.", "The zone's boundary is listed only where a wave doubles the cell. The softest mode there has 77% of its kinetic energy on Br and 17% on Mn, and moves the atoms mostly along c.", "The spectrum has no gap wider than 6 cm⁻¹.", "The forces are those of its calculated antiferromagnetic order at 0 K."]}, "run_times": {"this_property": ["r²SCAN+U+rVV10 single point, 48 runs (spin-polarised): from 8 s (20 atoms, 24 k-points) to 41 s (40 atoms, 12 k-points) on 16 vCPUs (AMD EPYC), summing to 19 min.", "PBEsol+U single point (20 atoms, 18 k-points, spin-polarised): 16 s on 4 vCPUs (AMD EPYC).", "PBEsol+U single point (20 atoms, 64 k-points, spin-polarised): 12 s on 16 vCPUs (AMD EPYC).", "PBEsol+U relaxation (20 atoms, 18 k-points, spin-polarised, 5 steps): 12 s on 16 vCPUs (AMD EPYC).", "PBEsol+U single point with band energies, 2 runs (20 atoms, 64 k-points, spin-polarised): 16 s (bands at 15 k-points) and 23 s (bands at 36 k-points) on 16 vCPUs (AMD EPYC).", "PBEsol+U DFPT permittivity and Born charges with their ground state (20 atoms, 18 k-points, further k-points of its own for the field's response, spin-polarised): 45 s on 16 vCPUs (AMD EPYC).", "phonopy, phonon spectrum and thermal properties from given force constants (10 atoms): 2 s on 4 vCPUs (AMD EPYC).", "phonopy, phonon density of states from given force constants (10 atoms): 1 s on 4 vCPUs (AMD EPYC).", "phonopy, phonon dispersion from given force constants (10 atoms): 2 s on 4 vCPUs (AMD EPYC).", "Together these used 5.5 vCPU-hours."]}}